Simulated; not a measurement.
{"formula": "CePt3", "space_group": "Pm-3m", "property": "electric field gradients and quadrupole couplings", "method": {"name": "r²SCAN", "program": "dft", "known_error": "These runs use's own PAW data, which differ from the ground state's."}, "notes": ["The gradients are for atoms at rest. Vzz is the tensor's principal value of largest size.", "Spin–orbit coupling is left out, which can move the gradients at and beside Ce and Pt. In our tests it moved some heavy elements' by next to nothing, and Bi's in Bi₂Se₃ by over half.", "We haven't compared a gradient at Pt with measurement, so the known error doesn't cover it.", "The remaining notes are on the crystal's structure and ground state.", "r²SCAN leaves the 4f electron of trivalent Ce at the Fermi level, which can make an insulator a metal. A partly filled 4f shell has several states in r²SCAN, and a calculation can end in one that is up to 0.1 eV per atom above the lowest."], "caution": "The crystal's structure or ground state is in some doubt; see the notes after the results.", "structure": {"cell": {"a": 4.146}, "sites": [["Ce", "1a", 0, 0, 0], ["Pt", "3c", 0, 0.5, 0.5]], "relaxed_in": "r²SCAN", "starting_structure": "a calculated one from the Materials Project"}, "values": {"sites": {"Ce": {"Vzz_1e21_V_per_m2": 0.0}, "Pt": {"Vzz_1e21_V_per_m2": -15.7, "asymmetry": 0.0, "Vzz_axis": "along ⟨100⟩"}}}, "ground_state": {"method": "r²SCAN", "program": "dft", "energy_above_hull_meV_per_atom": 0, "magnetic_order": "none"}, "notes_on_the_results": {"notes": ["Among the atoms of Pt, Vzz lies along 3 different directions.", "By Löwdin's projections in the DFT code, Pt's d orbitals hold 8.95 electrons, and dxy + dx²−y² − (dxz + dyz)/2 − dz² is −0.03, with z along the axis of Vzz. These counts move charge from anions to cations, so they compare only between sites with like neighbours, and to about 0.03 electron. A positive imbalance makes Vzz more positive, but uneven p orbitals, which aren't counted, often outweigh it.", "The gradient at Pt is what is left of large parts that cancel.", "The remaining notes are on the crystal's structure and ground state.", "Learned potentials relaxed some other structures of this formula and put them higher, and DFT didn't calculate them, so one may still be lower."]}, "run_times": {"this_property": ["r²SCAN single point with electric field gradients (4 atoms, 13,718 k-points): 38 s on 4 vCPUs (Intel Xeon).", "r²SCAN single point with electric field gradients on a coarser k-mesh as a check (4 atoms, 5,488 k-points): 40 s on 4 vCPUs (Intel Xeon).", "r²SCAN single point (4 atoms, 3,456 k-points): 19 s on 4 vCPUs (AMD EPYC).", "Together these used 6.5 vCPU-minutes."]}}